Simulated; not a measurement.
{"formula": "La2Si2O7", "space_group": "C2/m", "property": "point defect", "of": {"defect": "Mg on La's site"}, "method": {"name": "HSE06 supercell at one k-point, with the atoms held where r²SCAN left them after a search in PBEsol, and corrected for its size", "program": "VASP 6.6.1, with our DFT code for the band gap and the permittivities, and pydefect 0.10.1 for the correction", "known_error": "Only two deep acceptors' levels were checked, which were 0.06 and 0.13 eV deeper than measured; it binds localised holes less deeply than our study in r²SCAN, by up to 2 eV in the widest gaps."}, "notes": ["Charges from +1 to −1 were calculated, in a supercell of 66 atoms whose images lie 9.5 Å apart. There, at one mean-value k-point, away from Γ, VASP relaxed nine defect structures with PBEsol, and then, with r²SCAN, the best at each charge that the defect held. A relaxation stops, often at its first step in the second functional, once it is predicted to gain under 4 meV more in the first or 8 meV in the second, and that gain is counted. One that runs out of steps may have up to 50 meV left. The size correction (after Kumagai and Oba) uses a static permittivity of 9.8 to 11.5 by axis.", "Only the nearest neighbours are listed, so longer bonds may be left out.", "The remaining notes are on the crystal's structure and ground state.", "The gap in r²SCAN is typically 20 to 30% too narrow, by our tests."], "caution": "Some of these results are doubtful; see the notes after them.", "structure": {"cell": {"a": 7.269, "b": 9.497, "c": 4.771, "beta": 100.81}, "sites": [["La", "4g", 0, 0.3029, 0], ["Si", "4i", 0.2116, 0, 0.4194], ["O", "2c", 0, 0, 0.5], ["O", "4i", 0.3647, 0, 0.7146], ["O", "8j", 0.2344, 0.1415, 0.2347]], "relaxed_in": "r²SCAN", "starting_structure": "a calculated one from the Alexandria database"}, "values": {"host_band_gap_eV": 6.22, "stable_charges": [0, -1], "further_charges_may_be_stable": true, "transition_levels": [{"charges": "0/-1", "above_valence_band_eV": 0.89, "below_conduction_band_eV": 5.34}]}, "ground_state": {"method": "r²SCAN", "program": "our DFT code", "energy_above_hull_meV_per_atom": 62, "magnetic_order": "none"}, "notes_on_the_results": {"notes": ["VASP then ran HSE06 on two of the defect's structures and on the perfect cell, with the atoms held. Those are the states that were stable in r²SCAN or might become so, and the hybrid hasn't tested any other charge. The valence-band top is the perfect cell's highest level, moved by r²SCAN's step from its k-point to the true top, and the gap of 6.2 eV is HSE06's by our DFT code.", "As the Fermi level rises through the gap, the defect's charge goes from 0 to −1. (0/−1) lies 0.89 eV above the valence-band top and 5.34 eV below the conduction-band bottom. No positive state was found to be stable in the gap (but no starting structure put a second hole into the first one's distortion).", "Counting from the valence-band top, the study from r²SCAN's energies, in the same gap, has (0/−1) at 1.64 eV. That study's energy at a charge of 0 isn't plain r²SCAN's, whose self-interaction tends to spread a carrier. The trapped hole's energy is taken from its orbital, as calculated in the same structure without that carrier.", "At a charge of −1, it has 6 O at 2.13 to 2.29 Å, where La had 6 O at 2.41 to 2.46 Å. At a charge of 0, with one unpaired electron and 77% of the atoms' spin on one O, it has 6 O at 2.03 to 2.45 Å, where La had 6 O at 2.41 to 2.46 Å, and lies 0.3 Å off the site.", "With self-interaction taken out, the study in r²SCAN traps a hole 1.64 eV from the valence-band top, at a charge of 0. Methods can differ by half an eV or more on such a carrier, even on one structure.", "Much of the conduction-band bottom lies on La, whose 4f levels r²SCAN misplaces, so the defect's levels are less sure than usual.", "HSE06 often makes so wide a gap too narrow, by a few tenths of an eV or, in the widest, by over 2 eV, so levels may lie further from one edge or both than is given, and one just inside the true gap may be missed.", "The remaining notes are on the crystal's structure and ground state.", "The crystal lies 62 meV per atom above another structure of this formula, in space group P4_1."]}, "run_times": {"this_property": ["Our DFT code, r²SCAN single point (11 atoms, 75 k-points): 8 s on 4 vCPUs (AMD EPYC).", "Our DFT code, HSE06 single point with band energies (11 atoms, 36 k-points, bands at 3 k-points): 42 s on 16 vCPUs (AMD EPYC).", "Our DFT code, r²SCAN single point with band energies (11 atoms, 135 k-points, bands at 4 k-points): 10 s on 4 vCPUs (AMD EPYC).", "Our DFT code, r²SCAN DFPT Γ-point phonons, permittivity and Born charges with their ground state (11 atoms, 75 k-points, further k-points of its own for the field's response): 17 s on 16 vCPUs (AMD EPYC).", "pydefect, finite-size charge corrections, 18 runs: 2 to 3 s each on 4 vCPUs, summing to 40 s.", "Its runs, timed or not, include those on the perfect crystal, and the semilocal search for the defect's structures."]}}